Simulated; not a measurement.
{"formula": "Pt2ZnAl2", "space_group": "P-3m1", "property": "orbital make-up of the electronic states", "method": {"name": "r²SCAN, with Löwdin's projections of the states", "program": "our DFT code", "known_error": "In our tests on 61 crystals, our DFT code and VASP agreed within 0.05 eV on a centre and 1 point on a share nine times in ten, but another choice of orbitals often changes a share by 10 to 60% of itself, and typically moves a centre by 0.1 eV, or by 0.3 for an early metal's d and 0.7 for a metal's p."}, "notes": ["Our DFT code projects the states on free atoms' orbitals, made orthogonal by Löwdin's method, and our own script averages over energy, so counts and shares are approximate.", "A shell's centre is the mean energy of the middle 80% of its filled states, over all its element's atoms, and its marks are the means around their 10% and 90% points. Its count includes its share of the bonds, so a formally empty shell has one too.", "In our tests against measurement (in arXiv:1505.05245 and arXiv:2007.11150), r²SCAN put the d states of Zn and Cd 1.6 to 3.2 eV too high.", "Energies are from the Fermi level, and states are counted down to −12 eV, or −17 for Zn 3d and Al 3p. A shell may have gaps between its marks, so its centre is a mean and needn't be a level. Weight in a distant band can pull a mark far out, and the centre too.", "Densities of states are of both spins, and are converged to about 5%, except beside narrow peaks and in dips. Those at the Fermi level are averaged over about 0.1 eV, so beside a steep edge they take in its tail.", "The rest of the states lies in shells that aren't named, such as most elements' outer s, or in no orbital, as between the atoms. Most metals' empty p shells aren't projected on, so their neighbours' counts and shares take in part of that weight.", "These states are calculated without spin–orbit coupling, which would split Pt 5d."], "structure": {"cell": {"a": 4.198, "c": 5.225}, "sites": [["Pt", "2d", "1/3", "2/3", 0.1757], ["Zn", "1a", 0, 0, 0], ["Al", "2d", "1/3", "2/3", 0.6517]], "relaxed_in": "r²SCAN", "starting_structure": "a calculated one from the Alexandria database"}, "values": {"filled_shells": {"Pt 5d": {"electrons_per_atom": 9.2, "centre_eV": -3.89, "lower_mark_eV": -6.1, "upper_mark_eV": -2.2}, "Zn 3d": {"electrons_per_atom": 10.0, "centre_eV": -7.45, "lower_mark_eV": -7.8, "upper_mark_eV": -6.1}, "Al 3p": {"electrons_per_atom": 2.3, "centre_eV": -3.9, "lower_mark_eV": -7.8, "upper_mark_eV": -0.6}}, "states_at_the_fermi_level_per_eV_per_atom": 0.29, "mean_states_per_eV_per_atom_in_ranges_from_the_fermi_level": {"−1.5 to 0 eV": 0.37, "−0.3 to 0 eV": 0.35, "0 to 0.3 eV": 0.26, "0 to 1.5 eV": 0.2}, "shares_at_the_fermi_level_percent": {"Al 3p": 45, "Pt 5d": 24, "Zn 3d": 1, "the rest": 29}, "states_at_the_fermi_level_per_eV_per_atom_of_its_element": {"Pt 5d": 0.18, "Zn 3d": 0.013, "Al 3p": 0.33}}, "ground_state": {"method": "r²SCAN", "program": "our DFT code", "energy_above_hull_meV_per_atom": 20, "magnetic_order": "none"}, "notes_on_the_results": {"notes": ["Within 1.5 eV of the Fermi level the density of states, per eV and atom and averaged over about 0.1 eV, is highest (0.42) at −1.25 eV. It stays above half of that from −1.63 to +0.47 eV, which reaches beyond those 1.5 eV. Within 1.5 eV of the Fermi level it is lowest (0.16) at +0.90 eV."]}, "run_times": {"this_property": ["Our DFT code, r²SCAN single point with density of states (5 atoms, 700 k-points, 4,212-point k-mesh for the density of states): 23 s on 4 vCPUs (AMD EPYC)."]}}